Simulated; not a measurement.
{"formula": "YCrO4", "space_group": "I4_1/amd", "property": "magnetic ground state among collinear orders", "method": {"name": "r²SCAN", "program": "dft", "known_error": "On oxides and halides that come out as metals without a U in our tests, it told rightly whether a magnet has a net moment or is an antiferromagnet in 25 of 44, and gave moments to 32 of 38 that have no magnetic order. Its competing phases and elements may have used one too. Put on one zero, their energies agreed within 0.13 meV per atom in nine of ten, but about one magnetic run in fifty ended in another state."}, "notes": ["The moments are spins alone, and a site's is that within a sphere whose radius is about 0.4 of its atom's shortest bond.", "The polarisation is averaged over about 0.1 eV.", "Without a U, r²SCAN can turn an insulating oxide or halide with moments into a metal.", "r²SCAN can give a metal moments that are too large, or that the real one lacks, and can choose the wrong order."], "caution": "Some of these results are doubtful; see the notes after them.", "structure": {"origin_choice": 2, "cell": {"a": 7.115, "c": 6.242}, "sites": [["Y", "4a", 0, 0.75, 0.125], ["Cr", "4b", 0, 0.25, 0.375], ["O", "16h", 0, 0.0665, 0.2025]], "relaxed_in": "r²SCAN", "starting_structure": "a measured one from the Crystallography Open Database"}, "values": {"magnetic_order": "ferromagnetic", "kind_of_order_is_decided_in_this_method": true, "net_moment_μB_per_formula_unit": 1.0, "magnetisation_T": 0.15, "site_moments_μB": {"Cr": 0.8}, "spin_polarisation_at_fermi_level_percent": 100, "whole_band_gap_of_the_insulating_spin_eV": 3.14, "list_of_orders": [{"order": "parallel spins", "energy_meV_per_magnetic_atom": 0}, {"order": "spins opposed in 1/4 of the Cr–Cr pairs at 3.88 Å, 1/4 at 5.88 Å and half at 5.92 Å", "energy_meV_per_magnetic_atom": 9.5}, {"order": "spins opposed in half of the Cr–Cr pairs at 3.88 Å, half at 5.88 Å and half at 5.92 Å", "energy_meV_per_magnetic_atom": 17.0}, {"order": "spins opposed in 1/4 of the Cr–Cr pairs at 3.88 Å, 3/4 at 5.88 Å and half at 5.92 Å", "energy_meV_per_magnetic_atom": 17.6}, {"order": "spins opposed in all of the Cr–Cr pairs at 3.88 Å, all at 5.88 Å and none at 5.92 Å", "energy_meV_per_magnetic_atom": 29}]}, "measured": ["The measured magnetic order is ferromagnetic, down to 1.8 K, by magnetic susceptibility (Tezuka et al., Journal of Materials Chemistry, 2002).", "A real order can be non-collinear, or repeat over a longer distance than any of the few arrangements that are calculated."], "ground_state": {"method": "r²SCAN", "program": "dft", "energy_above_hull_meV_per_atom": 0}, "notes_on_the_results": {"notes": ["By their coarse meshes of k-points, the list's energies can be several meV off.", "This is the lowest state found from 18 collinear starts. The list's distances and energies, per Cr, are from rougher runs with fewer k-points, on the structure relaxed from parallel spins. An order that turns over less often, as with two layers up and two down, lies closer to parallel spins, at +9.5 meV per Cr in the rougher runs, but isn't counted as the best other state. The list leaves out further states, from +25 up.", "The Cr ions lie on a symmetry axis and, by a rough count from the net moment, may have their d level partly filled. Uniform strains that split it led to no clearly lower state, but no run started from a Jahn–Teller distortion that alternates from ion to ion. So r²SCAN could have missed a gap that needs such a distortion, or an order of the orbitals or charges.", "It is a half-metal, with its gap in the minority spin."]}}